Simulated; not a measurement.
{"formula": "GaSn5Te6", "space_group": "C2/m", "property": "Mössbauer parameters", "of": {"nucleus": "119Sn"}, "method": {"name": "r²SCAN+rVV10", "program": "dft", "known_error": "In our tests its isomer shifts missed 27 measured ones by 0.12 mm/s on average, and its splittings were typically a quarter off, and too large for tin(II)."}, "notes": ["The parameters are for atoms at rest. Velocities are for the γ ray of 23.87 keV. The splitting has the sign of eQVzz, for the excited level's tabulated quadrupole moment Q of −132 mb (Stone, IAEA, INDC(NDS)-0833, 2021). A site's number counts its element's sites in the structure's order.", "The isomer shift is against CaSnO₃ or SnO₂, from the density at the nucleus by a straight line that is fitted to the measured shifts of 27 sites. How well it ranks similar crystals hasn't been tested.", "Spin–orbit coupling is left out, which can move the gradients at and beside Sn and Te. In our tests it moved some heavy elements' by next to nothing, and Bi's in Bi₂Se₃ by over half."], "caution": "Some of these results are doubtful; see the notes after them.", "structure": {"cell": {"a": 7.65, "b": 13.246, "c": 7.657, "beta": 109.41}, "sites": [["Ga", "2a", 0, 0, 0], ["Sn", "2d", 0, 0.5, 0.5], ["Sn", "4g", 0, 0.3353, 0], ["Sn", "4h", 0, 0.1708, 0.5], ["Te", "4i", 0.2452, 0, 0.7521], ["Te", "8j", 0.2458, 0.164, 0.2461]], "relaxed_in": "r²SCAN+rVV10", "starting_structure": "a calculated one from the Alexandria database"}, "values": {"sites": {"Sn1": {"isomer_shift_mm_per_s": 3.34, "quadrupole_splitting_mm_per_s": 0.03}, "Sn2": {"isomer_shift_mm_per_s": 3.33, "quadrupole_splitting_mm_per_s": -0.03}, "Sn3": {"isomer_shift_mm_per_s": 3.34, "quadrupole_splitting_mm_per_s": null}}, "mean_isomer_shift_mm_per_s": 3.34}, "ground_state": {"method": "r²SCAN+rVV10", "program": "dft", "energy_above_hull_meV_per_atom": 44, "magnetic_order": "none"}, "notes_on_the_results": {"notes": ["At Sn1, a coarser mesh of k-points changes the quadrupole splitting by 0.02 mm/s.", "So its gradient, in 10²¹ V/m², isn't given as a value: Vzz = −0.39 at 60° to its shortest bond (to Te) and η = 0.03.", "At Sn2, a coarser mesh of k-points changes the quadrupole splitting by 0.02 mm/s.", "So its gradient, in 10²¹ V/m², isn't given as a value: Vzz = +0.37 along c and η = 0.49.", "At Sn3 the calculation gives a quadrupole splitting of −0.01 mm/s, from Vzz = +0.168 at 24° to its shortest bond (to Te) and η = 0.14 (a coarser mesh of k-points changes it by 0.02 mm/s), with Vzz in 10²¹ V/m². The mesh changes the quadrupole splitting by more than its size, so it isn't given as a value.", "By Löwdin's projections, Sn1's valence shell holds 1.84 s and 2.01 p electrons, of which the p orbital along the axis of Vzz holds 0.67 electrons, and the two across it 0.67 each on average; Sn2's valence shell holds 1.84 s and 2.01 p electrons, of which the p orbital along the axis of Vzz holds 0.67 electrons, and the two across it 0.67 each on average; Sn3's valence shell holds 1.84 s and 2.01 p electrons, of which the p orbital along the axis of Vzz holds 0.67 electrons, and the two across it 0.67 each on average. These counts move charge from anions to cations, so they compare only between sites with like neighbours, and to about 0.03 electron. In our tests an imbalance of under 0.2 electron followed the gradient poorly. In a few test crystals an s electron was worth about +3.6 mm/s of shift, and a p electron −0.4."]}, "run_times": {"this_property": ["r²SCAN+rVV10 single point with electric field gradients, 2 runs (12 atoms): 19 s (256 k-points) and 32 s (525 k-points) on 16 vCPUs (AMD EPYC).", "r²SCAN+rVV10 single point (12 atoms, 256 k-points): 28 s on 16 vCPUs (AMD EPYC).", "Together these used 21 vCPU-minutes."]}}